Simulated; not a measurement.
{"formula": "InGa2As3", "space_group": "Cc", "property": "point defect", "of": {"defect": "Ga vacancy", "site": ["Ga", "4a", 0.4992, 0.246, -0.0006]}, "method": {"name": "r²SCAN+rVV10 supercell at one k-point, searched from several starting structures in PBEsol, corrected for its size, and set against HSE06's band edges", "program": "VASP 6.6.1, with our DFT code for the band edges and the permittivity, and pydefect 0.10.1 for the correction", "known_error": "This sort of defect wasn't checked systematically, but donors' levels deeper than 0.1 eV were 0.4 eV from measured ones on average, and anion vacancies' 0.6 eV; formation energies were 0.5 eV off for Schottky and Frenkel pairs, nearly all in halides, and a like calculation of neutral oxygen vacancies was 0.8 eV off."}, "notes": ["Charges from +1 to −3 were calculated, in a supercell of 48 atoms whose images lie 10.8 Å apart. There, at one mean-value k-point, away from Γ, VASP relaxed 27 defect structures with PBEsol, and then, with r²SCAN+rVV10, the best at each charge that the defect held. A relaxation stops, often at its first step in the second functional, once it is predicted to gain under 4 meV more in the first or 8 meV in the second, and that gain is counted. One that runs out of steps may have up to 50 meV left. The size correction (after Kumagai and Oba) uses a static permittivity of 14.3 to 14.4 by axis. Of two sites it is on the one that is lowest at a charge of −3, by 0.04 eV in PBEsol. Its other charges were started only there, and on another site its levels may differ.", "At a charge of −1 or above, the vacancy's holes can bond the anions around it in many ways. So further starting structures brought those anions together, or moved one towards the empty site. The most promising new structures, if any, were also relaxed in r²SCAN+rVV10, and count where it finds them clearly lower. A still lower one isn't ruled out."], "caution": "Some of these results are doubtful; see the notes after them.", "values": {"host_band_gap_eV": 1.01, "stable_charges": [1, -3], "transition_levels": [{"charges": "+1/-3", "above_valence_band_eV": 0.6, "below_conduction_band_eV": 0.41}], "formation_energy_with_fermi_level_at_valence_band_top_eV": {"+1": 1.74, "0": 2.48, "-1": 3.26, "-3": 4.14}, "formation_energy_with_fermi_level_in_mid_gap_eV": 2.24, "growth_for_these_energies": {"favours_the_defect": "most", "chemical_potentials_from_elements_at_0_K_eV": {"Ga": -0.88}, "in_equilibrium_with": ["the phases into which the crystal would decompose, in its place", "elemental As", "solid GaAs from the Materials Project"]}, "opposite_growth": {"chemical_potentials_from_elements_at_0_K_eV": {"Ga": -0.16}, "in_equilibrium_with": ["the phases into which the crystal would decompose, in its place", "elemental In", "solid GaAs from the Materials Project", "solid InAs from the Materials Project"], "adds_to_formation_energy_eV": 0.72}, "capture_of_a_carrier": {"charge_before": 0, "captures": "hole", "zero_phonon_line_eV": 0.74, "relaxation_energy_eV": 0.31, "mean_phonon_energy_meV": 14, "huang_rhys_factor": 22.7, "classical_barrier_to_nonradiative_capture_eV": 0.15, "emission_peak_if_radiative_eV": 0.43, "emission_width_at_300_K_eV": 0.3}}, "structure": {"cell": {"a": 7.085, "b": 12.295, "c": 7.073, "beta": 109.27}, "sites": [["In", "4a", 0, 0.086, 0], ["Ga", "4a", 0.0003, 0.417, -0.0001], ["Ga", "4a", 0.4992, 0.246, -0.0006], ["As", "4a", 0.364, 0.4071, 0.1102], ["As", "4a", 0.3675, 0.2399, 0.6302], ["As", "4a", 0.3918, 0.0817, 0.1321]], "relaxed_in": "r²SCAN+rVV10", "starting_structure": "a calculated one from the Alexandria database"}, "ground_state": {"method": "r²SCAN+rVV10", "program": "our DFT code", "energy_above_hull_meV_per_atom": 11, "magnetic_order": "none"}, "notes_on_the_results": {"notes": ["Aligned by the mean electrostatic potential, HSE06's valence-band top lies 0.15 eV below r²SCAN+rVV10's, and its conduction-band bottom 0.23 eV above r²SCAN+rVV10's, whose gap is 0.63 eV with the supercell's settings. Unless it is said below, a deep level stays put while those edges move, so its depth changes by that edge's shift.", "The level (+1/−3) takes more than one electron at once (negative U), and there the charge 0 lies 0.14 eV higher, −1 lies 0.32 eV higher and −2 lies 0.43 eV higher by a hydrogen-like estimate.", "At a charge of −3, its 4 nearest As (at first 2.44 to 2.47 Å away) move by 0.2 to 0.4 Å inwards. At a charge of +1, one As atom nearby moves 2.2 Å, into the empty site, and then has 3 As at 2.50 to 2.53 Å.", "At a charge of −1 it or the atoms near it can rearrange, but the best such structure that was found misses being stable by 0.32 eV where it comes nearest: one As atom nearby moves 1.7 Å towards the site, and then has 3 As at 2.59 to 2.88 Å and 2 In at 2.96 to 3.11 Å.", "These energies put the crystal 11 meV per atom above its competing phases of other formulas, which is within the functional's error, so it is taken as level with them, which narrows the chemical potentials' range or fixes them.", "At a charge of 0 the defect can capture a hole from the valence-band top, which frees 0.74 eV. The atoms then move, by 6.2 amu^½ Å in mass-weighted distance, and give 0.31 eV to phonons, so the emission peaks at 0.43 eV. Of that relaxation, 0.02 eV is the correction for the cell's size, mostly for the ions' polarisation beyond it. The motion and its forces are only those within the cell. By the forces that set off that motion, the phonons' mean energy is 14 meV, and so the Huang–Rhys factor is 23. That makes the band 0.15 eV wide at half its height in the cold, and 0.30 eV at 300 K. The two states' parabolas cross 0.15 eV up, which is the classical barrier to capture without light. Any error in HSE06's gap passes into these energies. This capture is at the level (+1/0), 0.74 eV above the valence-band top and 0.27 eV below the conduction-band bottom. That isn't among the levels above, since the state at a charge of 0 misses being stable by 0.14 eV where it comes nearest. In that state, with one unpaired electron and 47% of the atoms' spin on one Ga, one In and one As, one As atom nearby moves 2.2 Å, into the empty site, and then has 3 As at 2.54 Å. Stiff modes rule the phonons' mean energy, so the Huang–Rhys factor is a lower bound. In our tests in GaN, this method's emission peaks were 0.15 to 0.9 eV too low.", "The size correction reaches 1.5 eV, so the energy at a charge of −3 is less sure. At a charge of +1 it has in effect become As on Ga's site beside a vacancy of As. No barrier to that change was calculated, so a plain vacancy may persist, with other levels. Only the nearest neighbours are listed, so longer bonds may be left out.", "The remaining notes are on the crystal's structure and ground state.", "At its size, the gap in r²SCAN+rVV10 is typically 20 to 40% too narrow, by our tests, and can be under half the real one."]}, "run_times": {"this_property": ["Our DFT code, r²SCAN single point, 2 runs (12 atoms): 11 s (36 k-points) and 29 s (135 k-points) on 4 vCPUs (AMD EPYC).", "Our DFT code, r²SCAN single point with band energies (12 atoms, 100 k-points, bands at 150 k-points): 32 s on 16 vCPUs (AMD EPYC).", "Our DFT code, r²SCAN single point with band energies, 2 runs (12 atoms): 19 s (4×4×4 k-mesh, bands at 4 k-points) and 25 s (100 k-points, bands at 5 k-points) on 4 vCPUs (AMD EPYC).", "Our DFT code, HSE06 single point with band energies (12 atoms, 4×4×4 k-mesh, bands at 2 k-points): 3.1 min on 16 vCPUs (AMD EPYC).", "Our DFT code, r²SCAN DFPT Γ-point phonons, permittivity and Born charges with their ground state (12 atoms, 135 k-points, further k-points of its own for the field's response): 3.8 min on 16 vCPUs (AMD EPYC).", "pydefect, finite-size charge corrections, 30 runs: 1 to 3 s each on 4 vCPUs, summing to 64 s.", "Its runs, timed or not, include those on the perfect crystal, and any on an element, but not those behind its hull of competing phases."]}}